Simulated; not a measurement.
{"formula": "TiO2", "space_group": "I4_1/amd", "property": "point defect", "of": {"defect": "Si on Ti's site"}, "method": {"name": "r²SCAN supercell at one k-point, searched from several starting structures in PBEsol, relaxed in VASP, given its energies by single points in our DFT code, corrected for its size, and set against HSE06's band edges, with VASP's changes of energy in a larger supercell of 144 atoms", "program": "VASP 6.6.1 for the supercells' structures, with our DFT code for their energies, our DFT code for the band edges and the permittivity, and pydefect 0.10.1 for the correction", "known_error": "This sort of defect wasn't checked systematically, but donors' levels deeper than 0.1 eV were 0.4 eV from measured ones on average, and anion vacancies' 0.6 eV; formation energies were 0.5 eV off for Schottky and Frenkel pairs, nearly all in halides, and a like calculation of neutral oxygen vacancies was 0.8 eV off; those tests had no larger supercell. All those tests but the oxygen vacancies' had VASP's energies for the supercells, and not our DFT code's. The cells weren't relaxed again in our DFT code, which would usually change the energies only slightly."}, "notes": ["Charges from +4 to −2 were calculated, in a supercell of 72 atoms whose images lie 9.6 Å apart. There, at one mean-value k-point, away from Γ, VASP relaxed 25 defect structures with PBEsol, and then, with r²SCAN, the best at each charge that the defect held. A relaxation stops, often at its first step in the second functional, once it is predicted to gain under 4 meV more in the first or 8 meV in the second, and that gain is counted. One that runs out of steps may have up to 50 meV left. The size correction (after Kumagai and Oba) uses a static permittivity of 27 to 57 by axis.", "An electron that might trap itself beside it wasn't sought. Only the nearest neighbours are listed, so longer bonds may be left out. In such a compound of Ti, HSE06's gap may be too wide as well as too narrow, and the levels' depths err with it. The edges' error also passes into the formation energies of charged states, and of those with a shallow or localised carrier.", "The remaining notes are on the crystal's structure and ground state.", "The gap in r²SCAN is typically 20 to 30% too narrow, by our tests."], "caution": "Some of these results are doubtful; see the notes after them.", "structure": {"origin_choice": 2, "cell": {"a": 3.778, "c": 9.583}, "sites": [["Ti", "4a", 0, 0.75, 0.125], ["O", "8e", 0, 0.25, 0.0823]], "relaxed_in": "r²SCAN", "starting_structure": "a measured one from the Crystallography Open Database"}, "values": {"host_band_gap_eV": 3.64, "stable_charges": null, "transition_levels": [{"charges": "+3/+2", "above_valence_band_eV": null, "below_conduction_band_eV": null}, {"charges": "+2/0", "above_valence_band_eV": null, "below_conduction_band_eV": null}], "formation_energy_with_fermi_level_at_valence_band_top_eV": {"+3": -1.78, "+2": null, "+1": 0.28, "0": 1.05}, "formation_energy_with_fermi_level_in_mid_gap_eV": 1.05, "growth_for_these_energies": {"favours_the_defect": "most", "chemical_potentials_from_elements_at_0_K_eV": {"Si": null, "Ti": null}, "in_equilibrium_with": null}, "unpaired_electrons": {"+3": 1, "+2": 0, "0": 0}}, "ground_state": {"method": "r²SCAN", "program": "our DFT code", "energy_above_hull_meV_per_atom": 0, "magnetic_order": "none"}, "notes_on_the_results": {"notes": ["Aligned by the mean electrostatic potential, HSE06's valence-band top lies 0.63 eV below r²SCAN's, and its conduction-band bottom 0.49 eV above r²SCAN's, whose gap is 2.51 eV with the supercell's settings. Unless it is said below, a deep level stays put while those edges move, so its depth changes by that edge's shift.", "The formation energies and levels are from single points in our DFT code with r²SCAN, at the same k-point, on the structures that VASP relaxed: the perfect cell's and the defect's at charges of +4, +3, +2, +1 and 0, and also as the trapped hole distorts it. The elements' energies are our DFT code's too, as the chemical potentials are. The structures, the spins, the orbitals that decide which states count, the changes in the larger supercell and the relaxation that follows a capture are VASP's. So are r²SCAN's own gap and band edges above.", "With r²SCAN, VASP also relaxed the states that are stable or nearly so in a larger supercell, of 144 atoms whose images lie 12.2 Å apart, and corrected them likewise. That changed their energies by +0.15 eV at +3, +0.08 eV at +2, +0.05 eV at +1, +0.03 eV at +1 with the hole trapped and +0.02 eV at 0. The results include those changes, while the structures, the relaxation that follows a capture and any other state's energy are the first cell's. Counting from the valence-band top, the first cell alone gave (+3/0) at 0.99 eV. Not all of that is settled.", "At a charge of 0, it has 6 O at 1.78 to 1.82 Å, where Ti had 6 O at 1.93 to 1.99 Å. At a charge of +3, with one unpaired electron and 79% of the atoms' spin on two O, it has 5 O at 1.63 to 1.82 Å, where Ti had 6 O at 1.93 to 1.99 Å, and lies 0.5 Å off the site, and one O atom has moved 1.3 Å off its site.", "The following capture's numbers are only for information, and aren't settled, since the energy of one of its two charges isn't. At a charge of +3 the defect can capture an electron from the conduction-band bottom, which frees 2.58 eV. The atoms then move, by 2.0 amu^½ Å in mass-weighted distance, and give 1.19 eV to phonons, so the emission peaks at 1.39 eV. Of that relaxation, 0.30 eV is the correction for the cell's size, mostly for the ions' polarisation beyond it. The motion and its forces are only those within the cell. By the forces that set off that motion, the phonons' mean energy is 84 meV, and so the Huang–Rhys factor is 14. That makes the band 0.74 eV wide at half its height in the cold, and 0.77 eV at 300 K. The two states' parabolas cross 0.41 eV up, which is the classical barrier to capture without light. Any error in HSE06's gap passes into these energies. This capture is at the level (+3/+2), 1.05 eV above the valence-band top and 2.58 eV below the conduction-band bottom. That isn't among the levels above, since the state at a charge of +2 misses being stable by 0.11 eV where it comes nearest. In that state, it has 5 O at 1.65 to 1.80 Å, where Ti had 6 O at 1.93 to 1.99 Å, and lies 0.4 Å off the site, and one O atom has moved 1.2 Å off its site.", "The closed shell at a charge of +2 came out unstable beside a stable open one, from whose structure it wasn't started. So a lower form or spin of it may have been missed, and its energy and levels aren't settled.", "These numbers aren't settled, and are only for information. The charges that came out stable are +3 and 0. With the Fermi level at the valence-band top, the formation energy came out at −0.87 eV at a charge of +4 and −0.73 eV at +2. Counted from the valence-band top, the runs put the level (+3/0) at 0.94 eV.", "O₂ is taken as no richer than at 1000 K and 1 bar, and all else is at 0 K. With the Fermi level less than 0.59 eV above the valence-band top its energy is below zero, so it would form until it had pushed the Fermi level back.", "A further or more stable competing phase may rule out the chemical potentials that this study found for its formation energies, so those potentials aren't given. The formation energies themselves would hardly change."]}, "run_times": {"this_property": ["Our DFT code, r²SCAN single point, 8 runs: from 3 s (6 atoms, 147 k-points) to 77 s (72 atoms, 1 k-point, spin-polarised, charged cell) on 4 vCPUs, summing to 5.5 min.", "Our DFT code, HSE06 single point with band energies (6 atoms, 147 k-points, bands at 5 k-points): 23 s on 16 vCPUs (AMD EPYC).", "Our DFT code, r²SCAN single point with band energies, 2 runs (6 atoms, 243 k-points): 7 s (bands at 4 k-points) and 7 s (bands at 22 k-points) on 4 vCPUs.", "Our DFT code, r²SCAN DFPT Γ-point phonons, permittivity and Born charges with their ground state (6 atoms, 200 k-points, further k-points of its own for the field's response): 23 s on 4 vCPUs (Intel Xeon).", "pydefect, finite-size charge corrections, 39 runs: 2 to 6 s each on 4 vCPUs, summing to 1.7 min.", "Its runs, timed or not, include those on the perfect crystal, and any on an element, but not those behind its hull of competing phases."]}}